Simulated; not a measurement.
{"formula": "V2O5", "space_group": "Pmmn", "property": "thermal expansion", "method": {"name": "the quasi-harmonic approximation to first order (Grüneisen's relation), by finite displacements in r²SCAN+rVV10", "program": "The DFT code for the forces and stresses, with our own scripts for the phonons and their sums", "known_error": "In our test of r²SCAN on 31 insulators without moments, mostly simple and all bonded in three dimensions, the mean coefficient near 300 K was typically 9% from the measured one, and nine in ten were within 20%, while the seven whose axes were compared, all uniaxial, were typically 1 × 10⁻⁶/K off along an axis and 4 at worst, which a crystal that expands more may exceed."}, "notes": ["The phonons are frozen waves at 9 special wavevectors, in supercells of up to 56 atoms, with the crystal pulled and pushed by up to 0.8%.", "The modes and the stiffness are kept as at 0 K, so above 300 K a real crystal's coefficient usually rises further than these do.", "The listed modes are at the volume of 0 K, and their Grüneisen parameters are for pressure from all sides. A single mode's is less sure than a group's, above all at a low frequency.", "Left out are defects, melting and other changes of phase, and any anharmonicity beyond the modes' shift with strain.", "A mean coefficient is over the directions, and at one temperature unless a range is named. The bulk moduli are Reuss's bound. Those at 0 and 300 K are the static lattice's at those temperatures' volumes, so they have only the softening that comes from swelling. The modes are grouped by frequency, and their Grüneisen parameters are weighted by heat capacity. Those, the thermal pressures and any compliances are at the volume of 0 K with zero-point motion, and the mean coefficient is the thermal pressure over three times the modulus there.", "Wavevectors q are in the reciprocal axes of the conventional cell.", "The remaining notes are on the crystal's structure and ground state.", "A real form can lie above another if it is made at high pressure or temperature. DFT can also misrank two forms, as r²SCAN puts rutile above anatase, and hcp Co above bcc.", "In our tests on thirteen oxides of pentavalent V, the gap in r²SCAN was from 13% narrower than the measured one to 30% wider, and more often wider."], "caution": "Some of these results are doubtful; see the notes after them.", "values": {"mean_linear_expansion_at_300_K_1e-6_per_K": 12.8, "expansion_by_axis_at_300_K_1e-6_per_K": {"a": -0.6, "b": -4.5, "c": 43}, "thermal_pressure_by_axis_at_300_K_MPa_per_K": {"a": 0.98, "b": 1.3, "c": 1.7}, "compliances_at_0_K_per_TPa": null, "mean_linear_expansion_by_temperature_1e-6_per_K": {"100 K": 8.9, "200 K": 11.8, "300 K": 12.8, "400 K": 13.2, "500 K": null, "700 K": null, "1000 K": null, "1300 K": null}, "mean_linear_expansion_from_300_to_1000_K_1e-6_per_K": null, "fully_quasi_harmonic_expansion_at_300_K_1e-6_per_K": null, "mean_gruneisen_parameter_at_300_K": 0.73, "mean_frequency_by_third_of_the_modes_cm-1": {"lowest": 154, "middle": 361, "highest": 756}, "gruneisen_parameter_by_third_of_the_modes": {"lowest": 1.4, "middle": 0.3, "highest": 0.1}, "part_of_mean_expansion_by_third_of_the_modes_1e-6_per_K": {"lowest": 10.6, "middle": 1.8, "highest": 0.3}, "thermal_pressure_at_300_K_MPa_per_K": 1.7, "zero_point_swelling_percent_of_volume": 0.51, "volume_at_300_K_Å3_per_atom": 12.49, "density_at_300_K_g_per_cm3": 3.45, "static_bulk_modulus_GPa": 48, "bulk_modulus_at_0_K_GPa": null, "bulk_modulus_at_300_K_GPa": null, "heat_capacity_at_constant_pressure_at_300_K_J_per_K_mol_atoms": 17.9, "specific_heat_at_300_K_J_per_g_K": 0.689, "calculated_wavevectors": [{"at": "q = (0, 1/2, 0)", "percent_of_zone": 6.2, "modes_as_cm-1_and_gruneisen_parameter": [[46, -0.9], [46, -0.9], [49, 2.5], [49, 2.5], [109, 1.1], [109, 1.1], [141, 2.3], [141, 2.3], [153, 0.5], [153, 0.5], [205, 1.44], [205, 1.44], [221, -0.67], [221, -0.67], [291, 0.41], [291, 0.41], [292, 0.94], [292, 0.94], [298, 0.25], [298, 0.25], [326, 0.66], [326, 0.66], [375, 0.16], [375, 0.16], [400, -0.04], [400, -0.04], [473, -0.2], [473, -0.2], [487, 0.42], [487, 0.42], [518, -0.02], [518, -0.02], [616, 0.04], [616, 0.04], [696, 0.14], [696, 0.14], [973, 0.38], [973, 0.38], [1018, -0.36], [1018, -0.36], [1035, -0.43], [1035, -0.43]]}, {"at": "q = (0, 1/2, 1/4)", "percent_of_zone": 12.5, "modes_as_cm-1_and_gruneisen_parameter": [[58, 5.7], [58, 5.7], [77, 2.2], [77, 2.2], [113, 2.8], [113, 2.8], [135, 2.2], [135, 2.2], [155, 0.9], [155, 0.9], [197, 1.15], [197, 1.15], [223, -0.64], [223, -0.64], [279, 0.58], [279, 0.58], [289, 0.39], [289, 0.39], [295, 0.31], [295, 0.31], [321, 0.6], [321, 0.6], [366, 0.03], [366, 0.03], [402, 0.22], [402, 0.22], [471, -0.22], [471, -0.22], [485, 0.35], [485, 0.35], [511, -0.1], [511, -0.1], [564, -0.2], [564, -0.2], [694, 0.11], [694, 0.11], [834, 0.02], [834, 0.02], [1061, -0.16], [1061, -0.16], [1089, 0.0], [1089, 0.0]]}, {"at": "q = (0, 1/2, 1/2)", "percent_of_zone": 6.2, "modes_as_cm-1_and_gruneisen_parameter": [[90, 3.6], [90, 3.6], [100, 7.1], [100, 7.1], [101, 2.9], [101, 2.9], [129, 1.4], [129, 1.4], [156, 1.2], [156, 1.2], [196, 1.72], [196, 1.72], [225, -0.58], [225, -0.58], [265, 0.21], [265, 0.21], [286, 0.34], [286, 0.34], [292, 0.4], [292, 0.4], [316, 0.53], [316, 0.53], [360, -0.01], [360, -0.01], [408, 0.54], [408, 0.54], [470, -0.25], [470, -0.25], [483, 0.29], [483, 0.29], [501, -0.18], [501, -0.18], [540, -0.19], [540, -0.19], [691, 0.07], [691, 0.07], [796, 0.06], [796, 0.06], [1082, 0.0], [1082, 0.0], [1098, 0.0], [1098, 0.0]]}, {"at": "q = (1/4, 1/2, 0)", "percent_of_zone": 12.5, "modes_as_cm-1_and_gruneisen_parameter": [[90, 2.9], [90, 2.9], [103, 0.7], [103, 0.7], [147, 3.0], [147, 3.0], [175, 1.45], [175, 1.45], [192, -0.18], [192, -0.18], [219, 0.68], [219, 0.68], [227, 0.88], [227, 0.88], [297, 0.19], [297, 0.19], [316, 0.63], [316, 0.63], [320, 0.24], [320, 0.24], [355, 0.04], [355, 0.04], [379, 0.24], [379, 0.24], [419, 0.23], [419, 0.23], [434, 0.06], [434, 0.06], [469, -0.1], [469, -0.1], [522, 0.08], [522, 0.08], [578, 0.47], [578, 0.47], [806, 0.35], [806, 0.35], [903, 0.42], [903, 0.42], [1016, -0.39], [1016, -0.39], [1028, -0.43], [1028, -0.43]]}, {"at": "q = (1/4, 1/2, 1/4)", "percent_of_zone": 25.0, "modes_as_cm-1_and_gruneisen_parameter": [[76, 3.4], [76, 3.4], [114, 1.5], [114, 1.5], [123, 1.5], [123, 1.5], [170, 1.42], [170, 1.42], [183, 0.01], [183, 0.01], [209, 0.22], [209, 0.22], [226, 1.05], [226, 1.05], [292, 0.21], [292, 0.21], [313, 0.18], [313, 0.18], [326, 0.71], [326, 0.71], [356, 0.14], [356, 0.14], [386, 0.47], [386, 0.47], [411, 0.13], [411, 0.13], [434, 0.11], [434, 0.11], [468, -0.12], [468, -0.12], [517, 0.03], [517, 0.03], [574, 0.38], [574, 0.38], [772, 0.15], [772, 0.15], [852, 0.14], [852, 0.14], [1054, -0.12], [1054, -0.12], [1064, -0.06], [1064, -0.06]]}, {"at": "q = (1/4, 1/2, 1/2)", "percent_of_zone": 12.5, "modes_as_cm-1_and_gruneisen_parameter": [[87, 3.5], [87, 3.5], [94, 3.5], [94, 3.5], [123, 1.4], [123, 1.4], [163, 0.9], [163, 0.9], [168, -0.3], [168, -0.3], [204, 0.14], [204, 0.14], [219, 0.88], [219, 0.88], [286, 0.18], [286, 0.18], [313, 0.21], [313, 0.21], [335, 0.97], [335, 0.97], [353, 0.16], [353, 0.16], [389, 0.36], [389, 0.36], [411, 0.46], [411, 0.46], [429, 0.0], [429, 0.0], [466, -0.16], [466, -0.16], [512, -0.01], [512, -0.01], [570, 0.3], [570, 0.3], [747, 0.1], [747, 0.1], [832, 0.13], [832, 0.13], [1074, 0.03], [1074, 0.03], [1083, 0.02], [1083, 0.02]]}, {"at": "q = (1/2, 1/2, 0)", "percent_of_zone": 6.2, "modes_as_cm-1_and_gruneisen_parameter": [[133, 2.4], [133, 2.4], [141, 0.3], [141, 0.3], [159, 2.1], [159, 2.1], [165, 3.6], [165, 3.6], [183, -0.1], [183, -0.1], [240, 0.79], [240, 0.79], [241, 0.93], [241, 0.93], [301, -0.03], [301, -0.03], [331, 0.08], [331, 0.08], [341, 0.05], [341, 0.05], [376, 0.12], [376, 0.12], [397, 0.2], [397, 0.2], [424, 0.24], [424, 0.24], [442, -0.04], [442, -0.04], [487, 0.29], [487, 0.29], [525, 0.18], [525, 0.18], [578, 0.63], [578, 0.63], [810, 0.42], [810, 0.42], [871, 0.39], [871, 0.39], [1018, -0.39], [1018, -0.39], [1020, -0.41], [1020, -0.41]]}, {"at": "q = (1/2, 1/2, 1/4)", "percent_of_zone": 12.5, "modes_as_cm-1_and_gruneisen_parameter": [[103, 2.2], [103, 2.2], [128, 1.7], [128, 1.7], [141, 1.6], [141, 1.6], [147, 0.5], [147, 0.5], [175, -1.12], [175, -1.12], [221, 0.5], [221, 0.5], [224, 0.62], [224, 0.62], [296, 0.03], [296, 0.03], [345, 0.55], [345, 0.55], [360, 0.58], [360, 0.58], [382, 0.24], [382, 0.24], [400, 0.31], [400, 0.31], [424, 0.23], [424, 0.23], [439, 0.02], [439, 0.02], [479, 0.22], [479, 0.22], [520, 0.13], [520, 0.13], [574, 0.55], [574, 0.55], [788, 0.25], [788, 0.25], [852, 0.22], [852, 0.22], [1045, -0.1], [1045, -0.1], [1050, -0.12], [1050, -0.12]]}, {"at": "q = (1/2, 1/2, 1/2)", "percent_of_zone": 6.2, "modes_as_cm-1_and_gruneisen_parameter": [[91, -1.1], [91, -1.1], [91, 3.1], [91, 3.1], [99, -3.0], [99, -3.0], [146, 0.5], [146, 0.5], [171, -1.19], [171, -1.19], [205, 0.46], [205, 0.46], [211, 0.55], [211, 0.55], [291, 0.12], [291, 0.12], [351, 0.62], [351, 0.62], [375, 0.84], [375, 0.84], [386, 0.24], [386, 0.24], [409, 0.67], [409, 0.67], [426, 0.31], [426, 0.31], [436, 0.01], [436, 0.01], [470, 0.09], [470, 0.09], [515, 0.06], [515, 0.06], [570, 0.46], [570, 0.46], [774, 0.21], [774, 0.21], [841, 0.18], [841, 0.18], [1065, 0.04], [1065, 0.04], [1071, 0.02], [1071, 0.02]]}]}, "measured": ["The measured heat capacity is 18.23 J/(K·mol of atoms), at 298 K, by drop calorimetry (Cook, Journal of the American Chemical Society, 1947).", "Measured: bulk modulus 50 GPa.", "Measured: density 3.35 g/cm³ (298 K).", "Measured: density 3.357 g/cm³ (rhombic, 291 K).", "Measured: density 3.35 g/cm³ (orthorhombic).", "Measured: heat capacity 31 cal/(mol K), or 18.53 J/(K·mol of atoms) (298 K).", "Measured: heat capacity 127.8 J/(mol K) (298.15 K).", "Measured: heat capacity 130.6 J/(mol K) (298.15 K).", "Measured: linear thermal expansion coefficient 17.2 10⁻⁶/K (303 to 902 K, X-ray powder diffraction).", "Measured: linear thermal expansion coefficient 35.2 10⁻⁶/K (along c, 303 to 902 K, X-ray powder diffraction).", "Measured: volume 12.65 Å³/atom (diffraction).", "Measured: volume 12.91 Å³/atom (diffraction).", "Measured: volume 12.80 Å³/atom (292 K, diffraction)."], "structure": {"origin_choice": 2, "cell": {"a": 3.535, "b": 11.564, "c": 4.222}, "sites": [["V", "4e", 0.25, 0.1018, 0.1118], ["O", "2a", 0.25, 0.25, 1.0064], ["O", "4e", 0.25, 0.1032, 0.4852], ["O", "4e", 0.25, 0.5687, 0.9962]], "relaxed_in": "r²SCAN+rVV10", "starting_structure": "a measured one from the Crystallography Open Database"}, "ground_state": {"method": "r²SCAN+rVV10", "program": "dft", "energy_above_hull_meV_per_atom": 13, "magnetic_order": "none"}, "notes_on_the_results": {"notes": ["As a check, a set that samples the zone more coarsely (4 special wavevectors, in supercells of up to 28 atoms) gives a mean coefficient of 11.5 × 10⁻⁶/K and a mean Grüneisen parameter of 0.66. Along an axis the two sets' coefficients differ by up to 4.3 × 10⁻⁶/K. Both sets were chosen from the lattice alone, since none of the learned potentials could guide the choice.", "By 500 K its length along an axis has changed by over 1.7%, beyond which this first-order theory isn't trusted. At face value, and if the crystal stays solid, its mean coefficients in 10⁻⁶/K are 13.4 at 500 K, 13.6 at 700 K, 13.7 at 1000 K, 13.7 at 1300 K and an average of 13.5 from 300 to 1000 K, none of which is counted as a result.", "The full quasi-harmonic approximation, which lets the crystal soften as it swells, gives 16.2 × 10⁻⁶/K, which differs by over 15%, and so isn't counted as a result. In our test on alkali halides it was 30 to 60% above measurement in PBEsol, and 10 to 25% in r²SCAN, while the first-order value was within 10% in both. Here the full approximation takes each frequency as a straight line in the strain. In our test on seven cubic crystals, a fifth to a third of its rise over the first-order value came from that simplification.", "In the coarser set of wavevectors, the Grüneisen parameters of the groups of modes differ by up to 0.16, and their mean frequencies by up to 2%.", "Modes with a negative Grüneisen parameter cancel 8% of what the rest adds to the mean coefficient. In the coarser set that share is 17%.", "The bulk modulus changes far more steeply with the volume than a crystal's usually does. So only the static one is counted as a result, and the coefficients, which are divided by that at 0 K, are less sure.", "In DFT the crystal has no imaginary mode at the wavevectors that were calculated for these numbers, at the volume that it has at rest. It is stable throughout the zone in the learned potentials PET-OMAD and PET-MAD, on structures that the potentials relaxed and DFT didn't. But in the learned potential PET-OMat, which relaxes the structure in place of DFT, the crystal doesn't keep its structure. None of the distortions that DFT tried, frozen in with nothing relaxed, lowers its energy noticeably. If it has a very soft mode after all, so few wavevectors miss what that adds.", "A separate calculation of its harmonic spectrum, by frozen waves, found no imaginary mode at its own wavevectors.", "The remaining notes are on the crystal's structure and ground state.", "The crystal lies 13 meV per atom above another structure of this formula, one from our own calculations in space group P4/n."]}, "run_times": {"this_property": ["The learned potential PET-OMAD, relaxation, and quasi-harmonic phonons in supercells (14-atom unit cell): 1.9 min on 4 vCPUs (AMD EPYC).", "The learned potential PET-MAD, relaxation, and quasi-harmonic phonons in supercells (14-atom unit cell): 2.8 min on 4 vCPUs (Intel Xeon).", "The learned potential PET-OMat, relaxation (14 atoms): 10 s on 4 vCPUs (Intel Xeon).", "The learned potential PET-MAD, search for soft phonons and shears in small supercells, with nothing relaxed (14-atom unit cell, 8 irreducible q-points): 42 s on 4 vCPUs (Intel Xeon).", "The learned potential PET-OMat, search for soft phonons and shears in small supercells, with nothing relaxed (14-atom unit cell, 8 irreducible q-points): 32 s on 4 vCPUs (Intel Xeon).", "r²SCAN+rVV10 single point, 382 runs: from 8 s (28 atoms, 112 k-points) to 93 s (56 atoms, 48 k-points) on 16 vCPUs, summing to 4.8 h.", "r²SCAN+rVV10 single point, 30 runs (14 atoms, 140 k-points): 10 to 16 s each on 4 vCPUs (AMD EPYC), summing to 6.3 min.", "Together these used 78 vCPU-hours."]}}